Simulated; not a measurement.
{"formula": "V2O5", "space_group": "Cc", "property": "point defect", "of": {"defect": "interstitial O"}, "method": {"name": "r²SCAN supercell at one k-point, searched from several starting structures in PBEsol, corrected for its size, and set against HSE06's band edges", "program": "VASP 6.6.1, with our DFT code for the band edges and the permittivity, and pydefect 0.10.1 for the correction"}, "notes": ["Charges from +4 to −2 were calculated, in a supercell of 70 atoms whose images lie 10.5 Å apart. There, at one mean-value k-point, away from Γ, VASP relaxed 30 defect structures with PBEsol, and then, with r²SCAN, the best at each charge that the defect held. A relaxation stops, often at its first step in the second functional, once it is predicted to gain under 4 meV more in the first or 8 meV in the second, and that gain is counted. One that runs out of steps may have up to 50 meV left. The size correction (after Kumagai and Oba) uses a static permittivity of 16 to 34 by axis.", "Each charge's spin was chosen at a k-point that splits degenerate levels, and in PBEsol unless another came close there, so a higher one may be the true one. Only its likeliest places were calculated, so a lower one may have been missed. Only the nearest neighbours are listed, so longer bonds may be left out. In such a compound of V, HSE06's gap may be too wide as well as too narrow, and the levels' depths err with it. The edges' error also passes into the formation energies of charged states, and of those with a shallow or localised carrier.", "The remaining notes are on the crystal's structure and ground state.", "The gap in r²SCAN is typically 20 to 30% too narrow, by our tests."], "caution": "The crystal's structure or ground state is in some doubt; see the notes after the results.", "structure": {"cell": {"a": 7.603, "b": 7.31, "c": 7.568, "beta": 116.41}, "sites": [["V", "4a", 0, 0.1266, 0], ["V", "4a", 0.2024, 0.2708, 0.7061], ["O", "4a", 0.1191, 0.2632, 0.9038], ["O", "4a", 0.1623, -0.0197, 0.1732], ["O", "4a", 0.3306, 0.5039, 0.3222], ["O", "4a", 0.3906, 0.245, 0.6119], ["O", "4a", 0.5167, 0.1575, 0.0203]], "relaxed_in": "r²SCAN", "starting_structure": "a calculated one from the Open Quantum Materials Database"}, "values": {"host_band_gap_eV": 2.98, "stable_charges": [3, 2, 0, -2], "further_charges_may_be_stable": true, "transition_levels": [{"charges": "+3/+2", "above_valence_band_eV": null, "below_conduction_band_eV": null}, {"charges": "+2/0", "above_valence_band_eV": 1.89, "below_conduction_band_eV": 1.09}, {"charges": "0/-2", "above_valence_band_eV": 2.15, "below_conduction_band_eV": 0.83}], "formation_energy_with_fermi_level_at_valence_band_top_eV": {"+3": null, "+2": null, "+1": 0.8, "0": 2.42, "-1": 5.01, "-2": 6.73}, "formation_energy_with_fermi_level_in_mid_gap_eV": null, "growth_for_these_energies": {"favours_the_defect": "most", "chemical_potentials_from_elements_at_0_K_eV": {"O": -1.1}, "in_equilibrium_with": ["O₂ gas at 1000 K and 1 bar"]}, "opposite_growth": {"chemical_potentials_from_elements_at_0_K_eV": {"O": -1.24}, "in_equilibrium_with": ["solid V₆O₁₃ from the Materials Project"], "adds_to_formation_energy_eV": 0.14}, "unpaired_electrons": {"+3": 1, "+2": 2, "0": 0, "-2": 0}, "capture_of_a_carrier": {"charge_before": 0, "captures": "hole", "zero_phonon_line_eV": 1.62, "relaxation_energy_eV": null, "mean_phonon_energy_meV": null, "huang_rhys_factor": null, "classical_barrier_to_nonradiative_capture_eV": null, "emission_peak_if_radiative_eV": null, "emission_width_at_300_K_eV": null}}, "ground_state": {"method": "r²SCAN", "program": "our DFT code", "energy_above_hull_meV_per_atom": 15, "magnetic_order": "none"}, "notes_on_the_results": {"notes": ["Aligned by the mean electrostatic potential, HSE06's valence-band top lies 0.62 eV below r²SCAN's, and its conduction-band bottom 0.49 eV above r²SCAN's, whose gap is 1.86 eV with the supercell's settings. Unless it is said below, a deep level stays put while those edges move, so its depth changes by that edge's shift.", "The level (+2/0) takes more than one electron at once (negative U), and there the charge +1 lies 0.27 eV higher. The level (0/−2) takes more than one electron at once (negative U), and there the charge −1 lies 0.44 eV higher.", "At a charge of −2, it has 1 V at 1.64 Å. At a charge of 0, it has 1 O at 1.42 Å. At a charge of +2, with two unpaired electrons and 96% of the atoms' spin on two O, it has 1 O at 1.23 Å, and one V atom has moved 1.1 Å away from it. At a charge of +3, with one unpaired electron and 80% of the atoms' spin on two O, it has 1 O at 1.19 Å, and one V atom has moved 1.1 Å away from it. At a charge of +4, it has 1 O at 1.25 Å, and one O atom has moved 1.3 Å off its site.", "From its element at 0 K, whatever else that would form, it costs 1.10 eV less.", "At a charge of 0 the defect can capture a hole from the valence-band top, which frees 1.62 eV. The energy that the atoms then give to phonons is uncertain, since before they move the captured carrier may lie partly in a band, so it isn't given, and nor is what follows from it. Any error in HSE06's gap passes into these energies. This capture is at the level (+1/0), 1.62 eV above the valence-band top and 1.36 eV below the conduction-band bottom. That isn't among the levels above, since the state at a charge of +1 misses being stable by 0.27 eV where it comes nearest. In that state, with one unpaired electron and 81% of the atoms' spin on two O, it has 1 O at 1.29 Å. The hole is taken from its band's edge, though by this method it first traps itself in this crystal, by 0.35 eV, which would lower the zero-phonon line by as much.", "Where this defect's charge is +4, +3 or +2, an atom has left its site, or a carrier lies some way off, so the defect has no clear centre. The size correction's point charge is then put at whichever of several places, among the defect's parts, makes the correction largest. One point charge describes so extended a defect only roughly, so those energies and their levels are less sure.", "At a charge of +4, but for the move of the valence-band top to HSE06's, holes are bound hardly more deeply than in the perfect crystal, if at all, and may lie on the host. So that charge isn't counted. Whether a charge more positive than +3 is stable isn't known, since that turns on an energy that this method can't give.", "O₂ is taken as no richer than at 1000 K and 1 bar, and all else is at 0 K. With the Fermi level near enough to the valence-band top its energy may be below zero, and if so it would form until it had pushed the Fermi level back.", "At one or more charges, the potentials at the distant atoms, on which the correction for the supercell's size is aligned, disagree among themselves. So that correction is unusually uncertain there, and the values that it's likeliest to spoil aren't given.", "The remaining notes are on the crystal's structure and ground state.", "The crystal lies 15 meV per atom above another structure of this formula, one from our own calculations in space group P4/n."], "on_the_method": {"known_error": "This sort of defect wasn't checked systematically, but donors' levels deeper than 0.1 eV were 0.4 eV from measured ones on average, and anion vacancies' 0.6 eV; formation energies were 0.5 eV off for Schottky and Frenkel pairs, nearly all in halides, and a like calculation of neutral oxygen vacancies was 0.8 eV off."}}, "run_times": {"this_property": ["Our DFT code, r²SCAN single point (14 atoms, 63 k-points): 11 s on 4 vCPUs (AMD EPYC).", "Our DFT code, HSE06 single point with band energies (14 atoms, 63 k-points, bands at 2 k-points): 73 s on 16 vCPUs (AMD EPYC).", "Our DFT code, r²SCAN single point with band energies (14 atoms, 96 k-points, bands at 4 k-points): 15 s on 4 vCPUs (AMD EPYC).", "Our DFT code, r²SCAN DFPT Γ-point phonons, permittivity and Born charges with their ground state (14 atoms, 100 k-points, further k-points of its own for the field's response): 50 s on 16 vCPUs (AMD EPYC).", "pydefect, finite-size charge corrections, 32 runs: 2 to 3 s each on 4 vCPUs, summing to 79 s.", "Its runs, timed or not, include those on the perfect crystal, and any on an element, but not those behind its hull of competing phases."]}}